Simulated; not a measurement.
{"formula": "Tl3NpSb3Se8", "space_group": "R-3m", "property": "refractive index and optical absorption", "method": {"name": "r²SCAN+rVV10 by independent particles, moved to HSE06's gap, without excitons, local fields, phonons or spin–orbit coupling", "program": "dft", "known_error": "In our test on PbTe, whose gap spin–orbit coupling nearly closes, this method falsely made it a solar cell of 28% efficiency."}, "notes": ["In a magnet one shift for all transitions is crude, and those within an ion's own shell, which colour many such crystals, are missing. With Tl and Np, spin–orbit coupling could lower the edge by anything from almost nothing to about 1.2 eV, and no value from this spectrum is corrected for that. If p, d or f levels of Tl, Np and Sb form a band edge, spin–orbit coupling mixes them, which can brighten a weak or forbidden transition, though not one that parity forbids, and can shrink the spread between polarisations. r²SCAN+rVV10 misplaces the f levels of Np, so the transitions from or to them are unreliable.", "Spin–orbit coupling, which is left out, splits a partly filled f shell, and may change the gap and this spectrum markedly.", "The onsets share the error of HSE06's gap. We have no test on such magnets, and in our tests on four magnetic dioxides of actinides HSE06 missed the measured gap by 0.3 eV on average.", "The remaining notes are on the crystal's structure and ground state.", "A partly filled 5f shell has several states in r²SCAN, and a calculation can end in one that is up to 0.1 eV per atom above the lowest, with another gap and another ranking of the magnetic orders.", "The ground state's moments on neptunium are the spins alone, without the orbital moments that spin–orbit coupling brings. The real moments on neptunium, and their order, may be quite different, or they may vanish.", "r²SCAN puts the filled 5f levels of neptunium too high and the empty ones too low, so the real gap may be much wider than r²SCAN's.", "The ground state's band edges weren't searched for again with spin–orbit coupling, so its gap with that may be too wide. The ground state's two gaps alone don't show whether spin–orbit coupling has inverted the bands.", "With spin–orbit coupling a gap in r²SCAN+rVV10 is usually too narrow, unless the bands are inverted, so it needn't be nearer the real one than the gap without.", "r²SCAN+rVV10 can choose the wrong magnetic order, or give one to a crystal that really has none."], "caution": "Some of these results are doubtful; see the notes after them.", "structure": {"cell": {"a": 8.263, "c": 22.747}, "sites": [["Tl", "9d", 0.5, 0, 0.5], ["Np", "3a", 0, 0, 0], ["Sb", "9e", 0.5, 0, 0], ["Se", "6c", 0, 0, 0.2623], ["Se", "18h", 0.1648, 0.8352, 0.0699]], "relaxed_in": "r²SCAN+rVV10", "starting_structure": "a calculated one from the Alexandria database"}, "values": {"refractive_index_at_long_wavelengths": 3.81, "electronic_permittivity": 14.6, "refractive_index_at_589_nm": 4.87, "refractive_index_at_589_nm_by_polarisation": {"across c": 4.98, "along c": 4.64}, "birefringence_at_long_wavelengths": 0.001, "birefringence_at_589_nm": 0.346, "abbe_number": null, "onset_of_direct_absorption_at_1_per_μm_eV": 1.06, "onset_above_band_gap_eV": 0.54, "onset_of_direct_absorption_at_10_per_μm_eV": 1.72, "direct_absorption_at_589_nm_per_μm": 20, "efficiency_of_an_ideal_solar_cell_0.5_μm_thick_by_direct_absorption_percent": 11.2}, "ground_state": {"method": "r²SCAN+rVV10", "program": "dft", "energy_above_hull_meV_per_atom": 32, "magnetic_order": "antiferromagnetic"}, "notes_on_the_results": {"notes": ["Spin–orbit coupling takes much of r²SCAN+rVV10's gap, so this spectrum, which lacks it, may be far from the real one.", "Every transition is moved up by 0.22 eV, which makes the least direct gap 0.52 eV, as in HSE06. That is also its band gap.", "The transition across r²SCAN+rVV10's least direct gap is weak: its Kane energy 2|p|²/m is 0.16 eV, as a mean over polarisations (0.00 across c and 0.48 along c). The first transition at that point whose mean Kane energy is 1 eV or more lies 0.44 eV higher.", "Direct absorption that is under 1 per μm, but can still matter in a thick piece, begins at the least direct gap of 0.52 eV.", "Some polarisation reaches 1 per μm at 1.01 eV, and at 1.09 eV all of them do, a spread of 0.08 eV. By axis, it is first reached at 1.09 eV across c and 1.01 eV along c.", "Up to 8 eV, the mean ε₂, smoothed by 0.1 eV, has a peak of 25 at 3.1 eV.", "Light of 589 nm lies above the direct gap, so the index there is the real part of a complex one, which we haven't tested and which can change fast with the wavelength. The mean index rises by 0.3337 from 656 to 486 nm, for an Abbe number of 11.6, which doesn't count, since the crystal absorbs at or near those wavelengths.", "Sunlight (AM1.5G) offers 66.0 mA/cm² above the band gap of 0.52 eV, of which a film 500 nm thick on a mirror, with no reflection at its front, absorbs 47.7. With only the radiative loss of a perfect absorber with that gap, a film's efficiency would be 11.2%."]}, "run_times": {"this_property": ["HSE06 single point with band energies, 3 runs (30 atoms, 9 k-points, spin-polarised): from 15 min to 32 min (both of those: bands at 7 k-points) on 32 vCPUs (Intel Xeon), summing to 70 min.", "PBEsol+U single point, 2 runs (30 atoms, 3 k-points, spin-polarised): 51 to 97 s each on 4 vCPUs (Intel Xeon).", "PBEsol+U search for the lowest filling of the orbitals (30 atoms, 3 k-points, spin-polarised, light settings): 17 min on 4 vCPUs (Intel Xeon).", "r²SCAN+rVV10 single point with independent-particle optics, 2 runs (30 atoms, 64 k-points, spin-polarised): 4.4 min (1 k-point for the optics, 63 empty bands) and 3.0 h (181 empty bands, k·p interpolation between the k-points) on 16 vCPUs (Intel Xeon).", "Together these used 88 vCPU-hours."]}}